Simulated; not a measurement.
{"material": "amorphous SiO₂/largely crystalline HfO₂ with an oxide layer of 75% Nb and 25% Sc", "family": "dipole layers between amorphous silica and largely crystalline hafnia", "design": {"dopant": "Sc", "codopant": "Nb", "share": 75}, "added_cations_1e14_per_cm2": {"Nb": 5.44, "Sc": 1.81}, "method": "Learned potentials made this structure. NEP89 quenched the two films, and PET-MAD relaxed them, and then, with every mass set to 25 u, melted the middle of the stack at 5000 K, held it at 3200 K for 4.5 ps, cooled it to 1400 K in 9 ps and then to 100 K, and relaxed it. r²SCAN at 500 eV (PAW, Γ point, dipole correction) then relaxed it for up to 12 steps, towards 0.12 eV/Å. Atoms tagged 0 stayed where the potentials put them, and those tagged 2 moved as one body. The undoped stacks' and crystalline oxides' values were calculated beforehand in the DFT code, with the same PAW files. A threshold shift is the vacuum step of a blank, which is the same stack with a layer of HfO₂, less this stack's.", "check_against_measurements": "This method missed its check: for six elements, differences between mean shifts were 0.32 V off, where 0.25 was allowed and predicting no change gives 0.44. That supports a large change's direction, and not its size. The other quantities are unchecked. No measured shift was compared for Nb. Measured with Sc alone, in other stacks: −0.05 V for a whole film of its oxide, with fixed charge taken out (Adachi et al., ECS Transactions 11(4), 157, 2007).", "limits": "There is no silicon channel, gate metal or fixed charge, and the layer was put at the interface by hand. The potentials have no explicit long-range electrostatics. PET-MAD's energies favour large dipoles more than r²SCAN's do, so it probably exaggerates differences between layers. The slab's free faces can set its gap. The melt's height is fixed by an assumed volume for each oxide, which the added thickness mostly repeats.", "note": "This is one small glass. Its step scatters from glass to glass by 0.6 to 1.2 V, depending on the layer, so only the mean of many is a prediction. A state's shares are as the DFT code divides it among the atoms, and another division would give other shares.", "zero_of_the_shifts": "The blank only adds HfO₂ to HfO₂, which should shift nothing, yet its vacuum step lies 0.26 ± 0.05 V from that of the stack with no layer, for an unknown cause. So the zero of these shifts is unsure by about that much, and those from the blank were mostly more negative than the measured ones. This layer's mean shift is negative from the blank and positive from the stack with no layer, so the calculation doesn't show which way it moves a threshold.", "threshold_shift_of_all_cells_V": {"mean": -0.205, "standard_error": 0.066, "cells": 126, "mean_from_the_stack_with_no_layer": 0.056}, "r2SCAN": {"vacuum_step_hafnia_less_silica_eV": -1.835, "slab_gap_eV": 2.614, "highest_filled_state_shares": {"O": 0.95, "Si": 0.04, "Hf": 0.0, "Nb": 0.01, "Sc": 0.0}, "lowest_empty_state_shares": {"O": 0.32, "Si": 0.0, "Hf": 0.04, "Nb": 0.64, "Sc": 0.0}, "threshold_shift_V": 0.208, "largest_force_left_eV_per_angstrom": 0.109, "dopants": {"Nb": {"effective_coordination_number": 4.88, "oxygen_bond_angstrom": 1.947, "share_of_its_oxygens_on_Si": 0.27, "share_of_its_oxygens_on_Hf": 0.58}, "Sc": {"effective_coordination_number": 3.55, "oxygen_bond_angstrom": 2.001, "share_of_its_oxygens_on_Si": 0.86, "share_of_its_oxygens_on_Hf": 0.0}}, "Si_O_Si_bridges": 43, "oxygens_on_one_Si": 11, "O_O_bonds": 0}, "structure_from_the_learned_potentials": {"cell_angstrom": [10.5, 10.5, 30.0], "elements": "O O O Si O Si Si Si O O O O O O Si O Si Si O O O O O O Si O Si O O Si Si Si O Si O O O Si Si O O O O O O O O Si O O O Si O Si O O O O O O Si O Si O Si O Si O Si O Si O O O O O O O Hf O O O O O O Hf Hf Hf O Hf O Hf O O Hf O O O O O O O O O O Hf O O Hf O O O O Hf O Hf Hf O O O O Hf O Hf O O Hf O O O Hf Hf O O Hf Hf Hf Hf O Hf Hf O O Hf Nb Sc Nb O O Nb O O O O O O O Nb O O O O O Nb O O Nb Sc O O", "tags": "10100011111111100111100011000101010111110011101110101110000000100111000011211211212212221111122212121121122211221111222221211221111121222221222111111111111111111111111111", "positions_angstrom": [[3.848, 8.233, 10.836], [4.009, 0.845, 6.004], [9.476, 3.58, 13.427], [4.506, 9.771, 6.119], [3.148, 3.468, 6.472], [2.521, 4.906, 7.068], [2.998, 4.938, 9.98], [8.905, 3.014, 9.51], [0.713, 4.969, 12.238], [7.716, 6.722, 13.692], [5.204, 1.901, 10.84], [1.943, 8.842, 14.882], [1.668, 5.832, 10.253], [0.269, 3.99, 17.112], [4.412, 1.06, 15.554], [4.399, 2.02, 8.364], [7.486, 9.611, 6.31], [3.853, 1.952, 9.938], [8.499, 9.724, 18.494], [1.185, 2.39, 12.646], [7.717, 0.783, 11.227], [7.993, 0.663, 6.169], [10.472, 0.589, 6.554], [8.596, 8.468, 5.896], [7.614, 9.701, 10.908], [9.939, 8.353, 13.824], [9.773, 7.464, 6.452], [3.448, 8.718, 5.408], [9.188, 4.302, 8.582], [0.096, 3.502, 12.189], [3.411, 1.947, 7.067], [6.14, 6.414, 13.348], [0.634, 7.739, 5.563], [6.749, 2.098, 11.203], [2.069, 1.305, 7.725], [1.604, 7.376, 12.622], [0.015, 5.499, 15.219], [8.778, 7.672, 12.867], [0.745, 6.471, 11.495], [7.424, 3.119, 10.145], [2.666, 6.396, 6.36], [0.243, 10.16, 8.949], [8.738, 9.031, 9.965], [2.99, 0.643, 10.314], [9.6, 6.812, 11.746], [9.349, 5.873, 6.379], [7.852, 8.894, 12.294], [1.034, 8.576, 13.572], [0.751, 8.115, 10.405], [8.902, 1.745, 8.448], [6.168, 9.643, 10.141], [9.834, 4.478, 7.093], [4.279, 5.604, 10.686], [6.278, 3.313, 14.052], [9.954, 3.027, 10.757], [1.863, 9.152, 7.248], [10.144, 7.732, 8.029], [6.03, 9.548, 5.538], [9.42, 3.087, 6.288], [0.948, 4.583, 7.242], [9.185, 1.55, 6.847], [3.348, 5.159, 8.425], [4.943, 7.08, 10.563], [7.209, 9.273, 7.873], [2.166, 7.961, 6.134], [2.998, 3.33, 10.272], [10.168, 8.687, 9.342], [5.81, 4.846, 13.728], [1.078, 0.036, 7.609], [4.611, 9.432, 7.717], [5.838, 8.989, 8.671], [5.655, 7.423, 9.06], [8.462, 4.308, 17.06], [0.582, 7.623, 20.853], [1.691, 4.296, 24.54], [5.973, 2.474, 18.879], [0.264, 7.447, 17.183], [4.13, 0.787, 24.59], [9.931, 0.782, 19.199], [8.388, 0.755, 20.632], [1.726, 2.549, 22.583], [7.71, 1.276, 16.594], [1.69, 0.796, 24.536], [6.942, 7.79, 24.54], [3.136, 0.875, 20.722], [5.567, 4.29, 23.066], [0.319, 4.293, 23.064], [8.236, 6.039, 24.164], [0.61, 4.318, 20.939], [7.194, 2.577, 20.525], [2.848, 1.618, 15.692], [2.007, 6.019, 20.46], [5.202, 2.234, 14.708], [4.132, 4.289, 24.59], [5.567, 0.788, 23.068], [9.38, 0.792, 24.592], [1.338, 9.996, 12.757], [1.728, 9.541, 22.582], [0.646, 2.631, 19.081], [9.383, 4.291, 24.59], [5.557, 4.021, 16.964], [3.171, 6.311, 18.654], [9.699, 2.544, 22.774], [3.177, 4.269, 20.291], [5.658, 6.021, 18.967], [8.234, 9.539, 24.166], [9.704, 9.544, 22.776], [4.451, 2.539, 22.777], [7.258, 9.557, 20.494], [0.544, 0.957, 17.379], [6.977, 6.041, 22.581], [9.702, 6.041, 22.771], [0.675, 5.841, 18.909], [4.2, 4.499, 18.448], [5.829, 7.834, 20.852], [9.727, 4.304, 19.167], [8.233, 2.541, 24.167], [4.452, 9.538, 22.774], [6.978, 9.535, 22.583], [6.942, 4.293, 24.537], [1.692, 7.79, 24.534], [4.53, 0.798, 19.187], [1.728, 6.038, 22.578], [9.92, 7.687, 19.134], [8.626, 6.056, 18.977], [4.452, 6.039, 22.774], [0.316, 0.794, 23.067], [5.799, 0.792, 20.877], [3.39, 9.616, 18.97], [5.93, 4.264, 20.964], [2.006, 9.562, 20.489], [2.034, 2.588, 20.53], [9.384, 7.789, 24.587], [8.38, 7.931, 20.526], [0.319, 7.79, 23.062], [5.57, 7.788, 23.067], [2.983, 6.038, 24.162], [2.982, 2.54, 24.165], [4.132, 7.788, 24.591], [7.101, 5.99, 20.423], [2.984, 9.537, 24.164], [6.976, 2.539, 22.584], [6.939, 0.79, 24.537], [4.506, 7.809, 19.153], [7.032, 10.114, 17.195], [2.342, 9.423, 10.948], [7.112, 3.037, 17.198], [3.166, 2.253, 18.525], [8.542, 2.517, 18.81], [1.227, 5.939, 16.763], [2.626, 4.321, 17.183], [5.038, 7.283, 14.228], [5.947, 9.581, 18.861], [4.463, 8.17, 16.995], [8.387, 4.256, 20.677], [4.272, 10.104, 14.841], [2.645, 6.603, 15.777], [3.8, 8.187, 15.332], [7.168, 8.967, 15.943], [6.81, 2.679, 12.695], [0.423, 2.441, 15.285], [7.516, 3.376, 15.125], [3.118, 7.784, 20.695], [1.562, 2.457, 17.131], [0.605, 0.839, 20.911], [5.142, 0.742, 17.0], [9.608, 3.88, 15.296], [1.51, 1.172, 14.013], [0.472, 9.501, 19.182], [6.009, 6.902, 11.802]]}, "structure_after_r2SCAN": {"cell_angstrom": [10.5, 10.5, 30.0], "elements": "O O O Si O Si Si Si O O O O O O Si O Si Si O O O O O O Si O Si O O Si Si Si O Si O O O Si Si O O O O O O O O Si O O O Si O Si O O O O O O Si O Si O Si O Si O Si O Si O O O O O O O Hf O O O O O O Hf Hf Hf O Hf O Hf O O Hf O O O O O O O O O O Hf O O Hf O O O O Hf O Hf Hf O O O O Hf O Hf O O Hf O O O Hf Hf O O Hf Hf Hf Hf O Hf Hf O O Hf Nb Sc Nb O O Nb O O O O O O O Nb O O O O O Nb O O Nb Sc O O", "tags": "10100011111111100111100011000101010111110011101110101110000000100111000011211211212212221111122212121121122211221111222221211221111121222221222111111111111111111111111111", "positions_angstrom": [[3.849, 8.213, 10.833], [4.009, 0.845, 6.004], [9.522, 3.518, 13.349], [4.506, 9.771, 6.119], [3.148, 3.468, 6.472], [2.521, 4.906, 7.068], [3.003, 4.936, 9.976], [8.885, 3.013, 9.488], [0.696, 4.97, 12.193], [7.729, 6.729, 13.667], [5.186, 1.909, 10.862], [1.96, 8.876, 14.832], [1.679, 5.836, 10.242], [0.291, 3.963, 16.964], [4.473, 1.048, 15.407], [4.399, 2.02, 8.364], [7.486, 9.611, 6.31], [3.853, 1.957, 9.932], [8.585, 9.717, 18.325], [1.247, 2.391, 12.544], [7.715, 0.793, 11.168], [7.993, 0.663, 6.169], [10.472, 0.589, 6.554], [8.596, 8.468, 5.896], [7.611, 9.705, 10.893], [9.944, 8.367, 13.814], [9.773, 7.464, 6.452], [3.448, 8.718, 5.408], [9.188, 4.302, 8.582], [0.133, 3.486, 12.114], [3.411, 1.947, 7.067], [6.169, 6.409, 13.28], [0.634, 7.739, 5.563], [6.748, 2.106, 11.145], [2.069, 1.305, 7.725], [1.602, 7.37, 12.617], [0.036, 5.476, 15.063], [8.784, 7.692, 12.852], [0.745, 6.484, 11.471], [7.386, 3.126, 10.068], [2.666, 6.396, 6.36], [0.243, 10.16, 8.949], [8.734, 9.022, 9.958], [2.996, 0.641, 10.294], [9.604, 6.833, 11.735], [9.349, 5.873, 6.379], [7.86, 8.922, 12.291], [1.032, 8.588, 13.537], [0.754, 8.107, 10.388], [8.902, 1.745, 8.448], [6.158, 9.638, 10.141], [9.834, 4.478, 7.093], [4.284, 5.593, 10.689], [6.318, 3.326, 13.954], [9.944, 2.997, 10.719], [1.863, 9.152, 7.248], [10.144, 7.732, 8.029], [6.03, 9.548, 5.538], [9.42, 3.087, 6.288], [0.948, 4.583, 7.242], [9.185, 1.55, 6.847], [3.348, 5.159, 8.425], [4.949, 7.066, 10.544], [7.209, 9.273, 7.873], [2.166, 7.961, 6.134], [2.989, 3.328, 10.26], [10.163, 8.686, 9.338], [5.82, 4.85, 13.661], [1.078, 0.036, 7.609], [4.611, 9.432, 7.717], [5.838, 8.989, 8.671], [5.655, 7.423, 9.06], [8.485, 4.319, 16.97], [0.682, 7.601, 20.69], [1.805, 4.275, 24.377], [6.075, 2.404, 18.73], [0.307, 7.432, 17.015], [4.244, 0.766, 24.427], [10.023, 0.76, 19.042], [8.493, 0.728, 20.488], [1.84, 2.528, 22.42], [7.759, 1.268, 16.425], [1.804, 0.775, 24.373], [7.056, 7.769, 24.378], [3.236, 0.863, 20.566], [5.681, 4.269, 22.904], [0.433, 4.271, 22.902], [8.35, 6.018, 24.002], [0.71, 4.307, 20.779], [7.299, 2.542, 20.367], [2.924, 1.63, 15.571], [2.1, 6.009, 20.296], [5.26, 2.221, 14.576], [4.246, 4.268, 24.428], [5.681, 0.767, 22.905], [9.494, 0.771, 24.429], [1.321, 9.988, 12.69], [1.842, 9.519, 22.419], [0.734, 2.624, 18.925], [9.497, 4.27, 24.427], [5.59, 3.961, 16.827], [3.264, 6.31, 18.511], [9.813, 2.522, 22.612], [3.265, 4.255, 20.125], [5.753, 6.01, 18.803], [8.348, 9.518, 24.003], [9.818, 9.523, 22.614], [4.565, 2.518, 22.614], [7.35, 9.541, 20.33], [0.65, 0.918, 17.242], [7.091, 6.02, 22.418], [9.816, 6.02, 22.608], [0.764, 5.826, 18.74], [4.264, 4.502, 18.29], [5.934, 7.816, 20.693], [9.814, 4.295, 19.016], [8.347, 2.52, 24.004], [4.566, 9.517, 22.611], [7.092, 9.514, 22.42], [7.056, 4.272, 24.374], [1.806, 7.768, 24.371], [4.616, 0.778, 19.029], [1.842, 6.016, 22.415], [10.009, 7.676, 18.975], [8.72, 6.05, 18.84], [4.566, 6.017, 22.611], [0.43, 0.773, 22.904], [5.897, 0.761, 20.726], [3.475, 9.599, 18.821], [6.022, 4.236, 20.791], [2.104, 9.546, 20.33], [2.132, 2.574, 20.364], [9.498, 7.768, 24.424], [8.484, 7.928, 20.369], [0.433, 7.769, 22.899], [5.684, 7.767, 22.904], [3.097, 6.017, 24.0], [3.096, 2.519, 24.003], [4.246, 7.767, 24.428], [7.192, 5.974, 20.256], [3.098, 9.516, 24.002], [7.09, 2.518, 22.421], [7.053, 0.768, 24.374], [4.596, 7.796, 19.0], [7.108, 10.091, 17.029], [2.349, 9.416, 10.894], [7.174, 3.01, 17.072], [3.248, 2.234, 18.364], [8.643, 2.482, 18.65], [1.262, 5.922, 16.588], [2.65, 4.32, 17.059], [5.056, 7.293, 14.118], [6.032, 9.558, 18.699], [4.517, 8.181, 16.848], [8.475, 4.227, 20.51], [4.307, 10.111, 14.669], [2.683, 6.596, 15.637], [3.827, 8.209, 15.201], [7.231, 8.933, 15.793], [6.899, 2.724, 12.612], [0.489, 2.414, 15.166], [7.564, 3.387, 15.019], [3.219, 7.771, 20.548], [1.623, 2.445, 16.983], [0.708, 0.831, 20.744], [5.195, 0.708, 16.846], [9.637, 3.858, 15.19], [1.576, 1.171, 13.898], [0.562, 9.482, 19.034], [6.063, 6.888, 11.735]]}, "run_times": ["melt and quench of 2 cells with the learned potential PET-MAD, 64 runs (170 atoms): 2,147 to 6,907 s each on 4 vCPUs (AMD EPYC, Intel Xeon).", "r²SCAN relaxation, 126 runs (170 atoms): 148 to 974 s each on 16 vCPUs (AMD EPYC, Intel Xeon).", "HSE06 single point, 4 runs (170 atoms): 543 to 800 s each on 16 vCPUs (AMD EPYC, Intel Xeon)."]}